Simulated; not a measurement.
{"formula": "CaSiF6", "space_group": "Fm-3m", "property": "band gap under pressure", "method": {"name": "r²SCAN, from cells of slightly less and more volume with the shape and atoms relaxed, at 0 K", "program": "dft", "known_error": "In our tests of r²SCAN on nine mostly stiff crystals without moments, the gap's dE/d ln V was on average 1.0 eV from the measured one and its dE/dP 7 meV per GPa, though a soft crystal's error per GPa can be many times that."}, "notes": ["The remaining notes are on the crystal's structure and ground state.", "The gap of a halide in r²SCAN is typically 25 to 35% too narrow, by our tests."], "structure": {"cell": {"a": 7.866}, "sites": [["Ca", "4a", 0, 0, 0], ["Si", "4b", 0.5, 0.5, 0.5], ["F", "24e", 0.2851, 0, 0]], "relaxed_in": "r²SCAN", "starting_structure": "a calculated one, made by putting other elements into a structure from the Materials Project or the Crystallography Open Database and relaxing it with the learned potential PET-OMat"}, "values": {"gap_slope_with_pressure_meV_per_GPa": 60.5, "gap_slope_with_log_volume_eV": -4.24, "least_direct_gap_slope_with_log_volume_eV": -4.24, "hydrostatic_bulk_modulus_GPa": 70.1}, "ground_state": {"method": "r²SCAN", "program": "dft", "energy_above_hull_meV_per_atom": 0, "band_gap_eV": 8.33, "magnetic_order": "none"}, "notes_on_the_results": {"notes": ["With 2% less and more volume (steps of 0.02 in ln V), and the shape and atoms relaxed, the pressure changes by +1.48 and −1.32 GPa, which is a bulk modulus of 70.1 GPa.", "The r²SCAN gap changes by +84 meV when squeezed and by −86 meV when stretched, so dE/d ln V is −4.24 eV and dE/dP is 60.5 meV per GPa.", "The gap stays direct, so the least direct gap has nearly the same slope."]}, "run_times": {"this_property": ["r²SCAN relaxation in a fixed cell, 3 runs (8 atoms, 7×7×7 k-mesh): from 6 s (2 steps) to 8 s (3 steps) on 4 vCPUs (AMD EPYC), summing to 22 s.", "r²SCAN single point with band energies, 3 runs (8 atoms, 4×4×4 k-mesh, bands at 20 k-points): 6 to 7 s each on 4 vCPUs (AMD EPYC), summing to 19 s.", "Together these used 2.7 vCPU-minutes."]}}